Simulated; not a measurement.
{"formula": "CaHfO3", "space_group": "R-3c", "property": "Seebeck coefficient against doping and temperature", "of": {"carriers": "electrons"}, "method": {"name": "Boltzmann equation at a constant relaxation time, on r²SCAN's bands with spin–orbit coupling", "program": "The DFT code and BoltzTraP2 26.3.1", "known_error": "In our only tests with gaps over 1 eV in r²SCAN, on three oxides and TiCoSb, whose gaps reach 2.2 eV, it fell short of all 14 measured coefficients, typically by a third."}, "notes": ["BoltzTraP2 interpolated the bands from 88 k-points that symmetry leaves distinct, and misses further points near the edges by about 3 meV.", "Each mass is that of one parabolic band with as many electrons and the same conductivity or Seebeck coefficient.", "The values without an axis are for grains of all orientations side by side.", "While one sign of carrier conducts, the coefficient depends on how the relaxation time changes with energy, and not on its length. The second set of values has scattering in proportion to the density of states, which in doped crystals missed measurements by more, nearly always falling short, and sometimes had the wrong sign.", "Doping only moves the Fermi level in the static crystal's bands, which is crude at 10²¹ per cm³. Phonon drag and polarons are left out, and whether the crystal can be so doped or so heated isn't calculated.", "The remaining notes are on the crystal's structure and ground state.", "The gap in r²SCAN is typically 20 to 30% too narrow, by our tests."], "caution": "The crystal's structure or ground state is in some doubt; see the notes after the results.", "values": {"net_doping_per_cm3": [1e+18, 1e+19, 1e+20, 1e+21], "seebeck_coefficient_microvolt_per_K": {"300 K": [-446, -253, -99, -48], "600 K": [-560, -365, -192, -95], "900 K": [-647, -450, -267, -136]}, "seebeck_coefficient_with_scattering_by_density_of_states_microvolt_per_K": {"300 K": [-387, -198, -49, -15], "600 K": [-479, -283, -107, -29], "900 K": [-542, -345, -160, -48]}, "seebeck_coefficient_by_axis_microvolt_per_K": {"a": {"300 K": [-445, -252, -98, -47], "600 K": [-558, -362, -189, -93], "900 K": [-644, -447, -263, -135]}, "c": {"300 K": [-447, -255, -102, -49], "600 K": [-566, -370, -198, -97], "900 K": [-654, -457, -273, -138]}}, "conductivity_over_relaxation_time_1e18_per_ohm_m_s": {"300 K": [0.038, 0.38, 3.4, 28], "600 K": [0.034, 0.34, 3.2, 28], "900 K": [0.031, 0.31, 3.0, 27]}, "conductivity_over_relaxation_time_by_axis_1e18_per_ohm_m_s": {"a": {"300 K": [0.039, 0.39, 3.5, 27], "600 K": [0.035, 0.34, 3.2, 27], "900 K": [0.031, 0.31, 3.0, 26]}, "c": {"300 K": [0.037, 0.36, 3.3, 30], "600 K": [0.034, 0.33, 3.2, 29], "900 K": [0.031, 0.31, 3.1, 29]}}, "fermi_level_above_the_conduction_band_bottom_eV": {"300 K": [-0.07, 0.0, 0.1, 0.33], "600 K": [-0.2, -0.08, 0.07, 0.31], "900 K": [-0.36, -0.18, 0.01, 0.29]}, "conductivity_mass_in_electron_masses": {"300 K": [0.73, 0.74, 0.82, 1.0], "600 K": [0.82, 0.83, 0.88, 1.0], "900 K": [0.9, 0.9, 0.93, 1.0]}, "seebeck_mass_in_electron_masses": {"300 K": [0.69, 0.69, 0.77, 1.6], "600 K": [0.84, 0.85, 0.96, 1.7], "900 K": [1.1, 1.1, 1.2, 1.8]}, "highest_power_factor_over_relaxation_time_1e10_W_per_m_K2_s": {"300 K": 6.4, "600 K": 25, "900 K": 50}, "doping_at_that_power_factor_per_cm3": {"300 K": 1e+21, "600 K": 1e+21, "900 K": 1e+21}, "seebeck_coefficient_at_that_power_factor_microvolt_per_K": {"300 K": -48, "600 K": -95, "900 K": -136}, "with_a_coefficient_of_at_least_100_microvolt_per_K": {"highest_power_factor_over_relaxation_time_1e10_W_per_m_K2_s": {"300 K": 3.4, "600 K": 23}, "doping_at_that_power_factor_per_cm3": {"300 K": 1e+20, "600 K": 8e+20}, "seebeck_coefficient_at_that_power_factor_microvolt_per_K": {"300 K": -101, "600 K": -101}}, "gap_of_these_bands_eV": 4.77}, "structure": {"cell": {"a": 5.673, "c": 13.911}, "sites": [["Ca", "6a", 0, 0, 0.25], ["Hf", "6b", 0, 0, 0], ["O", "18e", 0.4065, 0, 0.25]], "relaxed_in": "r²SCAN", "starting_structure": "a calculated one from the Open Quantum Materials Database"}, "ground_state": {"method": "r²SCAN", "program": "dft", "energy_above_hull_meV_per_atom": 32, "magnetic_order": "none"}, "notes_on_the_results": {"notes": ["The bands have a gap of 4.77 eV, against a gap of 4.81 eV without spin–orbit coupling.", "Within 0.3 eV of their bottom, the conduction bands have minima at Γ (one valley) and at Γ (one valley, 0.18 eV higher).", "The highest power factor is sought among the dopings of 10¹⁷ to 10²¹ per cm³ that give the coefficient the carriers' own sign, and leave the Fermi level within 0.5 eV of the gap. At 300, 600 and 900 K it is still rising at one of those limits. At 300 and 600 K its coefficient is under 100 μV/K in size, so the carriers' own conduction of heat would leave a poor thermoelectric.", "The remaining notes are on the crystal's structure and ground state.", "The crystal lies 32 meV per atom above another structure of this formula, one from the Materials Project in space group Pnma."]}, "run_times": {"this_property": ["r²SCAN+SOC single point with band energies, 2 runs (10 atoms, 4×4×4 k-mesh): 10 s (bands at 44 k-points) and 11 s (bands at 56 k-points) on 16 vCPUs (AMD EPYC).", "r²SCAN+SOC single point with band energies (10 atoms, 4×4×4 k-mesh, bands at 12 k-points): 16 s on 4 vCPUs (AMD EPYC).", "BoltzTraP2, band interpolation and Boltzmann transport (10 atoms, 12 bands, 88 irreducible k-points): 7 s on 4 vCPUs (AMD EPYC).", "BoltzTraP2, band interpolation and search for valleys (10 atoms, 12 bands, 88 irreducible k-points): 3 s on 4 vCPUs (AMD EPYC).", "Together these used 7.3 vCPU-minutes."]}}